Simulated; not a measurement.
{"formula": "NaBa2TcH6", "space_group": "Fm-3m", "property": "electric field gradients and quadrupole couplings", "method": {"name": "r²SCAN", "program": "dft", "known_error": "In our tests on 74 crystals, 83 quadrupole couplings of various elements lay typically 10% from the measured ones, and within 25% four times in five, though small ones can be far off."}, "notes": ["The gradients are for atoms at rest. Vzz is the tensor's principal value of largest size. A coupling is the size of eQVzz/h, for the isotope's tabulated quadrupole moment Q (Stone, IAEA, INDC(NDS)-0833, 2021).", "Our tests had no ²H.", "The remaining notes are on the crystal's structure and ground state.", "The gap in r²SCAN is typically 20 to 30% too narrow, by our tests."], "structure": {"cell": {"a": 8.166}, "sites": [["Na", "4a", 0, 0, 0], ["Ba", "8c", 0.25, 0.25, 0.25], ["Tc", "4b", 0.5, 0.5, 0.5], ["H", "24e", 0.2766, 0, 0]], "relaxed_in": "r²SCAN", "starting_structure": "a calculated one from the Open Quantum Materials Database"}, "values": {"sites": {"Na": {"Vzz_1e21_V_per_m2": 0.0}, "Ba": {"Vzz_1e21_V_per_m2": 0.0}, "Tc": {"Vzz_1e21_V_per_m2": 0.0}, "H": {"Vzz_1e21_V_per_m2": 0.84, "asymmetry": 0.0, "Vzz_axis": "along ⟨100⟩ (towards a neighbouring Tc)", "isotope": "2H", "quadrupole_coupling_size_MHz": 0.058, "highest_NQR_line_MHz": 0.043}}}, "ground_state": {"method": "r²SCAN", "program": "dft", "energy_above_hull_meV_per_atom": 0, "magnetic_order": "none"}, "notes_on_the_results": {"notes": ["Among the atoms of H, Vzz lies along 3 different directions."]}, "run_times": {"this_property": ["r²SCAN single point with electric field gradients (10 atoms, 7×7×7 k-mesh): 8 s on 4 vCPUs (Intel Xeon)."]}}